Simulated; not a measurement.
{"subject": "Diffusion of one Mg adatom on graphene", "series": ["Adatoms on graphene, in which the adatom changes", "Mg adatoms on free-standing monolayers, in which the monolayer changes"], "substrate": "The cell has C₅₀ and one adatom, in 12.27 × 12.27 Å at 60°, and is 15.5 Å high. The sheet is free-standing, with no atom held, and its unstrained r²SCAN+rVV10 lattice constant is 2.455 Å. The clean slab was relaxed in each semilocal method, also from one random shake, which found nothing lower by over 0.02 eV.", "method": {"r²SCAN+rVV10": "Plane-wave PAW in the DFT code, with a cutoff of 450 eV (the middle of a smooth one), 4 × 4 k-points centred on Γ, Gaussian smearing of 0.05 eV extrapolated to zero, and a dipole correction. Spin is collinear, with a free moment. Each site and saddle is converged to 0.03 eV/Å on DFT's own forces, and each saddle's DFT curvature along its path is negative or nearly zero, unless a doubt says otherwise. Forces had an SCF tolerance of 1e-6 eV an atom, which is looser than the default. Each energy had the default, and the program's search for lower electronic states.", "rev-vdW-DF2": "Converged in the same way at its own lattice constant (+0.4%), with a cutoff of 420 eV. Its points began at r²SCAN+rVV10's, and it had no search of its own for other sites or paths.", "PBEsol": "Converged in the same way at its own lattice constant (+0.2%), with a cutoff of 420 eV. Its points began at r²SCAN+rVV10's, and it had no search of its own for other sites or paths.", "search": "The learned potential PET-MAD-S v1.6.0, corrected to this case's 18 r²SCAN+rVV10 points, proposed the structures. From 4 unlike places it found 2 sites and traced 1 path between sites. Exchange with the surface's atoms isn't covered. Every energy here is DFT's, but which sites a saddle joins, and the stability of each point in other directions, rest on that corrected potential.", "left_out": "The energies have no zero-point or thermal part, and no spin–orbit coupling. The cell is neutral, and the surface has no defects but those named."}, "known_errors": ["Against 87 measured barriers on flat faces, mostly of metals, r²SCAN+rVV10's median error is 26% (0.08 eV), more often too high than too low, which misses our mark of 20%. Between cases that share an adatom or a substrate and differ by over 0.1 eV, it has the right order in 169 of 186 pairs, with a mean error of 47% of the mean difference. The measurements have errors too, and those of different laboratories sometimes differ severalfold. Only 9 of them aren't on metals (Ge(001), Si(001), TiO2(110), graphene), and there the median error is 31% (0.09 eV), or 26% in PBEsol.", "Against 26 measured adsorption energies of metal atoms, nearly all on metals, r²SCAN+rVV10's median error is 26% (0.53 eV; always guessing the measured median gives 15%), and it binds too strongly in 21. That misses our mark of 10%.", "A harder search from other starts, begun on another potential, was made for 10 random cases of this sort. It changed 1 of 8 barriers by over 0.03 eV (+0.03 eV), and 1 more had a value in only one of the searches. Rearranged structures are only met by chance, and it met one over 0.1 eV below the usual search's lowest in none of those cases. In one its lowest site was 0.4 eV (15%) higher.", "In 5 random cases on sheets, a wider cell changed barriers by a mean of 0.01 eV (2% of their mean size) and at most 0.02 eV, and adsorption energies by a mean of 0.03 eV (1% of their mean size) and at most 0.08 eV. In 1 case the larger cell gave no barrier."], "meanings": "An adsorption energy is from the clean slab and the free atom, and is negative where the atom binds. A barrier for hopping is the highest saddle on the lowest route that was found from the adatom's lowest site to a copy of it, less that site's energy. A structure counts as rearranged, and not as a site, if an atom of the slab has left its place, or if the adatom lies over 2 Å below where it would touch the slab from above (by covalent radii).", "doubts": ["Some of these results are doubtful; see the notes after them."], "energies_eV": {"barrier for hopping, in the easiest direction": {"r²SCAN+rVV10": 0.002, "rev-vdW-DF2": 0.002, "PBEsol": 0.005}, "adsorption energy": {"r²SCAN+rVV10": -0.14, "rev-vdW-DF2": -0.154, "PBEsol": -0.06}}, "agreement_between_methods": ["The barrier for hopping spans 0.003 eV among these 3 methods.", "The adsorption energy spans 0.094 eV among these 3 methods, or 80% of their mean size.", "They agree on the sign of each energy that more than one of them gives."], "rates_per_second": {"about": "At 25, 100, 250 and 400 °C, for crossing one copy of that saddle from the site that its barrier counts from, by transition-state theory with no tunnelling or recrossing. The prefactors haven't been checked against measurements, and an error of 0.1 eV in a barrier changes a rate 49-fold at 25 °C and 5.6-fold at 400 °C.", "hopping, in the easiest direction": {"prefactor": "6.2e12, 7.8e12, 1.1e13, 1.4e13 (assumed to be kT/h, so these rates may be tenfold off or more)", "note": "The barrier is under 3 kT from 25 °C in r²SCAN+rVV10, rev-vdW-DF2 and PBEsol. The motion is then no longer by separate hops, and the rate is only a scale.", "r²SCAN+rVV10": "5.7e12, 7.3e12, 1.0e13, 1.4e13", "rev-vdW-DF2": "5.7e12, 7.3e12, 1.0e13, 1.4e13", "PBEsol": "5.1e12, 6.7e12, 9.8e12, 1.3e13", "fastest_over_slowest": "1.1, 1.1, 1.1, 1.1"}}, "routes_in_r²SCAN+rVV10": {"barrier for hopping, in the easiest direction": "Routes of this height span the whole plane. On the corrected potential one of them has 2 moves, of 1.2 and 1.2 Å, and advances by (1.2, 2.1) Å."}, "sites_and_saddles_in_r²SCAN+rVV10": {"lowest site": {"place": "a hexagon's centre", "nearest_neighbours_A": "2 C at 3.85, 4 C at 3.86, 3 C at 4.56, 3 C at 4.57", "height_over_the_clean_slab's_outermost_atom_A": 3.57, "most_displaced_atom_of_the_slab": "C, by 0.02 Å", "adatom's_Bader_charge_e": 0.06, "adatom's_Hirshfeld_moment_muB": 0.0, "change_in_the_work_function_eV": 0.06, "atoms_around_the_adatom_A": "Mg 0.00 0.00 0.00; C -1.22 0.70 -3.59; C 0.01 1.41 -3.59; C -1.22 -0.72 -3.59; C 1.24 0.70 -3.59; C 0.01 -1.43 -3.59; C 1.24 -0.72 -3.59"}, "saddle of the hop": {"energy_over_the_lowest_site_eV": 0.002, "place": "0.4 Å from the site above C", "nearest_neighbours_A": "1 C at 3.69, 1 C at 3.83, 1 C at 3.93, 1 C at 4.09, 1 C at 4.18, 1 C at 4.27, 1 C at 4.34, 1 C at 4.39", "height_over_the_clean_slab's_outermost_atom_A": 3.65, "most_displaced_atom_of_the_slab": "C, by 0.02 Å", "adatom's_Bader_charge_e": 0.06, "adatom's_Hirshfeld_moment_muB": 0.0, "change_in_the_work_function_eV": 0.06, "adatom's_rough_share_of_the_motion_along_the_path": 0.98, "atoms_around_the_adatom_A": "Mg 0.00 0.00 0.00; C 0.27 0.34 -3.67; C 0.27 -1.08 -3.66; C -0.95 1.05 -3.66; C 1.50 1.05 -3.66; C -0.95 -1.79 -3.66"}}, "clean_surface": {"work_function_eV": {"r²SCAN+rVV10": 4.27, "rev-vdW-DF2": 4.4, "PBEsol": 4.31}}, "free_atom": {"moment_muB": {"r²SCAN+rVV10": 0.0, "rev-vdW-DF2": 0.0, "PBEsol": 0.0}}, "notes_on_the_results": {"doubts": ["A barrier this small isn't resolved, and says only that the surface is flat to within about 0.01 eV."]}, "run_times": ["r²SCAN+rVV10 scan of a sheet's lattice constant in the DFT code (2 atoms): 6 s on 8 vCPUs (AMD EPYC).", "r²SCAN+rVV10 relaxation of a clean slab (50 atoms): 67 s on 16 vCPUs (AMD EPYC).", "search for sites and paths on the learned potential PET-MAD-S v1.6.0 (51 atoms): 48 s on 8 vCPUs (Intel Xeon).", "r²SCAN+rVV10 single points that steer the search in the DFT code, 4 runs (51 atoms): 32 to 168 s each on 16 vCPUs (AMD EPYC, AMD EPYC 9755, Intel Xeon).", "search for sites and paths on the learned potential PET-MAD-S v1.6.0, corrected to the DFT points so far, 4 runs (51 atoms): 55 to 206 s each on 8 vCPUs (AMD EPYC).", "r²SCAN+rVV10 points that settle a minimum, and its search for lower states, in the DFT code, 2 runs (51 atoms): 131 to 369 s each on 16 vCPUs (Intel Xeon, Intel Xeon 6975P-C).", "r²SCAN+rVV10 points that settle a saddle, and its search for lower states, in the DFT code (51 atoms): 344 s on 16 vCPUs (Intel Xeon).", "r²SCAN+rVV10 single point of a clean slab, with the search for lower states, in the DFT code (50 atoms): 53 s on 16 vCPUs (AMD EPYC).", "r²SCAN+rVV10 states of a free atom in the DFT code (1 atoms): 36 s on 8 vCPUs (AMD EPYC).", "r²SCAN+rVV10 single points for the adatom's vibrations in the DFT code, 2 runs (51 atoms): 80 to 140 s each on 16 vCPUs (AMD EPYC, Intel Xeon).", "rev-vdW-DF2 scan of a sheet's lattice constant in the DFT code (2 atoms): 8 s on 8 vCPUs (AMD EPYC).", "rev-vdW-DF2 relaxation of a clean slab, 2 runs (50 atoms): 6 to 47 s each on 16 vCPUs (AMD EPYC).", "rev-vdW-DF2 single point of a clean slab, with the search for lower states, in the DFT code (50 atoms): 43 s on 16 vCPUs (AMD EPYC).", "rev-vdW-DF2 states of a free atom in the DFT code (1 atoms): 15 s on 8 vCPUs (AMD EPYC).", "rev-vdW-DF2 points that settle a minimum, and its search for lower states, in the DFT code, 2 runs (51 atoms): 93 to 134 s each on 16 vCPUs (Intel Xeon, Intel Xeon 6975P-C).", "rev-vdW-DF2 points that settle a saddle, and its search for lower states, in the DFT code (51 atoms): 133 s on 16 vCPUs (AMD EPYC).", "PBEsol scan of a sheet's lattice constant in the DFT code (2 atoms): 5 s on 8 vCPUs (AMD EPYC).", "PBEsol relaxation of a clean slab, 2 runs (50 atoms): 5 to 38 s each on 16 vCPUs (AMD EPYC).", "PBEsol single point of a clean slab, with the search for lower states, in the DFT code (50 atoms): 46 s on 16 vCPUs (AMD EPYC).", "PBEsol states of a free atom in the DFT code (1 atoms): 6 s on 8 vCPUs (AMD EPYC).", "PBEsol points that settle a minimum, and its search for lower states, in the DFT code, 2 runs (51 atoms): 79 to 155 s each on 16 vCPUs (AMD EPYC 9755, Intel Xeon).", "PBEsol points that settle a saddle, and its search for lower states, in the DFT code (51 atoms): 156 s on 16 vCPUs (Intel Xeon 6975P-C)."]}